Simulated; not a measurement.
{"formula": "Cs3Sc2HfTe6", "space_group": "C2/m", "property": "relaxed structure and formation energy", "method": {"name": "r²SCAN+rVV10", "program": "dft"}, "notes": ["A learned potential took the relaxation's first steps, and DFT finished it. No distortion of lower symmetry was looked for, except any that an order of spins or orbitals brings, so the crystal may be unstable against one.", "The values with spin–orbit coupling rest on a further run, with no atom moved. All the others leave it out.", "The hull is built from a list of measured and predicted phases of these elements, in the same method. Most of those were relaxed by a learned potential and then loosely by DFT, which in a few left the potential's cell as it was.", "In our tests the cohesive energies of 22 transition metals missed by 0.4 eV per atom on average, and a compound carries its elements' errors in proportion.", "The states at the Fermi level are averaged over about 0.1 eV.", "A label such as Cs1 counts that element's sites, in the structure's order.", "The formation energy is relative to bcc Cs, hcp Sc (ferromagnetic in r²SCAN+rVV10, unlike the real metal; the moments lower that metal by about 40 meV per Sc atom), hcp Hf and trigonal Te.", "Our list of phases has no other structure of this formula, so none was compared."], "values": {"formation_energy_eV_per_atom": -1.338, "energy_above_hull_meV_per_atom": 27, "cohesive_energy_eV_per_atom": 4.04, "band_gap_eV": 0.0, "states_at_fermi_level_per_eV_per_atom": 0.43, "unenhanced_sommerfeld_coefficient_mJ_per_K2_per_mol_of_atoms": 1.01, "density_g_per_cm3": 5.7, "volume_Å3_per_atom": 34.76, "magnetic_order": "none", "formation_energy_with_spin_orbit_eV_per_atom": -1.332, "band_gap_with_spin_orbit_eV": 0.0, "states_at_fermi_level_with_spin_orbit_per_eV_per_atom": 0.42, "dimensions_of_bonding": 3, "is_polar": false, "nearest_neighbours_Å": {"Hf–Te": 2.92, "Sc–Te": 2.96, "Cs–Te": 3.72}, "neighbours": {"Cs1": "6 Te (4 at 3.72 and 2 at 3.74 Å)", "Cs2": "6 Te (4 at 3.72 and 2 at 3.73 Å)", "Sc": "6 Te at 2.96 Å [ScTe₆ octahedron, angles 86 to 93°]", "Hf": "6 Te (4 at 2.92 and 2 at 2.93 Å) [HfTe₆ octahedron]", "Te1": "1 Hf at 2.93 Å, 2 Sc at 2.96 Å and 3 Cs (2 at 3.72 and 1 at 3.74 Å)", "Te2": "1 Hf at 2.92 Å, 2 Sc at 2.96 Å and 3 Cs (2 at 3.72 and 1 at 3.73 Å)"}, "lowest_mixture_of_other_formulas": [{"formula": "CsScTe2", "space_group": "P6_3/mmc", "share_of_atoms": 0.583, "formation_energy_eV_per_atom": -1.485, "structure_is_from": "Alexandria"}, {"formula": "Cs2HfTe3", "space_group": "Cmcm", "share_of_atoms": 0.25, "formation_energy_eV_per_atom": -1.227, "structure_is_from": "Alexandria"}, {"formula": "Cs2Sc2HfTe6", "space_group": "C2/m", "share_of_atoms": 0.115, "formation_energy_eV_per_atom": -1.359, "structure_is_from": "Alexandria"}, {"formula": "Hf3Te2", "space_group": "I4/mmm", "share_of_atoms": 0.052, "formation_energy_eV_per_atom": -0.709, "structure_is_from": "the Materials Project"}], "energy_above_that_mixture_meV_per_atom": 27}, "structure": {"cell": {"a": 7.378, "b": 12.781, "c": 9.18, "beta": 105.53}, "sites": [["Cs", "2a", 0, 0, 0], ["Cs", "4g", 0, 0.3315, 0], ["Sc", "4h", 0, 0.1664, 0.5], ["Hf", "2d", 0, 0.5, 0.5], ["Te", "4i", 0.2324, 0, 0.6845], ["Te", "8j", 0.2258, 0.3353, 0.6836]], "relaxed_in": "r²SCAN+rVV10", "before_relaxation": {"source": "a calculated one from the Alexandria database", "space_group": "C2/m", "cell": {"a": 7.471, "b": 12.94, "c": 9.237, "beta": 105.63}, "sites": [["Cs", "2a", 0, 0, 0], ["Cs", "4g", 0, 0.3316, 0], ["Sc", "4h", 0, 0.1664, 0.5], ["Hf", "2d", 0, 0.5, 0.5], ["Te", "4i", 0.2324, 0, 0.6831], ["Te", "8j", 0.2251, 0.3356, 0.6823]]}}, "notes_on_the_results": {"notes": ["Through its 6 Te, Sc shares edges with 3 Sc and 3 Hf. Through its 6 Te, Hf shares edges with 6 Sc. That count leaves out Cs.", "No lower state came from starting with parallel or opposed spins. The first, coarse run had moments, which died in the relaxation.", "Its Fermi level lies about 0.4 eV above a gap of about 0.9 eV, with 1 electron between them for every 12 atoms."], "on_the_method": {"known_error": "On compounds with a large volume per atom in our tests, it missed measured formation enthalpies by 0.06 eV per atom and volumes by 1.7% on average. Its competing phases and elements may have used any of our builds. Put on one zero, their energies agreed within 0.13 meV per atom in nine of ten, but about one magnetic run in fifty ended in another state."}}, "run_times": {"relaxation_and_ground_state": ["The learned potential PET-MAD, first guess at the structure, which DFT may not use (12 atoms): 13 s on 4 vCPUs (AMD EPYC).", "r²SCAN+rVV10 single point (12 atoms, 3×3×3 k-mesh, spin-polarised): 34 s on 4 vCPUs (Intel Xeon).", "r²SCAN+rVV10 single point, 11 runs: from 9 s (12 atoms, 80 k-points, light settings) to 76 s (24 atoms, 48 k-points, spin-polarised, light settings) on 16 vCPUs (Intel Xeon), summing to 5.5 min.", "r²SCAN+rVV10 relaxation, 2 runs (12 atoms, 100 k-points, spin-polarised, 6 steps): 26 to 60 s each on 16 vCPUs.", "r²SCAN+rVV10 single point with band energies (12 atoms, 108 k-points, bands at 196 k-points): 46 s on 16 vCPUs (Intel Xeon).", "r²SCAN+rVV10 single point with density of states (12 atoms, 48 k-points, 384-point k-mesh for the density of states): 17 s on 16 vCPUs (Intel Xeon).", "r²SCAN+rVV10+SOC single point with density of states (12 atoms, 48 k-points, 384-point k-mesh for the density of states): 1.7 min on 16 vCPUs (Intel Xeon).", "Together these used 2.6 vCPU-hours."]}}